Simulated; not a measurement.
{"material": "A free film of polar orthorhombic (Pca2₁) HfO2 with (110) faces, 6 layers of cations thick, at its crystal's own lattice, bare", "series": ["A free film of polar orthorhombic (Pca2₁) HfO2 with (110) faces, at its crystal's own lattice, bare. What changes is the thickness.", "A free film of HfO2 with faces that come from the fluorite cube's {110}, 6 layers of cations thick, at its crystal's own lattice, bare. What changes is the phase and its face.", "A free film of a compound in the phase polar orthorhombic (Pca2₁) with (110) faces, 6 layers of cations thick, at its crystal's own lattice, bare. What changes is the compound."], "method": "Plane-wave PAW DFT in VASP 6.6.1, with static nuclei and a 600 eV cutoff, on a neutral periodic film of Hf12O24 with 14 Å of vacuum and a dipole correction. It was cut from the crystal's r²SCAN+rVV10 structure (indexed on a cell of 5.225, 5.015 and 5.038 Å at 90.0°, 90.0° and 90.0°), with a face of 5.038 × 7.242 Å at 90.0°. Energies are on a 2×1 k-mesh that is shifted off Γ. Levels are on a 2×2 one with Γ, which can miss a band's edge, and so are HSE06's energies, as differences from r²SCAN+rVV10's. One-shot HSE06 is HSE06's energy and levels on r²SCAN+rVV10's orbitals, without self-consistency. There is no vibrational energy, substrate or electrode. The learned potential PET-MAD, with an electrostatic term of ours, relaxed 399 arrangements of a face on 2 cuts of the crystal, with the inside held, and then 22 whole films. It also relaxed 4 starts made from the forms that like films take at another thickness or strain, in a smaller cell or in a like compound. With steps from PET-MAD, r²SCAN+rVV10 relaxed 1 structure. No larger cell was searched, and no other phase unless this film or a like one fell into it. Every atom was free, with no symmetry. The other functionals' values are single points on that structure and on its crystal's. By our own marks, a film keeps its phase if at most a twentieth of its middle layers' bonds break, as few are new, and as vectors they lie within 0.35 Å of the crystal's on average. A bond that moves by over 1.2 Å counts as broken.", "known_errors": ["r²SCAN+rVV10's bare surface energies, as means over Wulff shapes, against 17 measured on oxides, nearly all by calorimetry on powders: 28% off on average (our mark is 25%), and 7 are too large in size; the changes between them are 79% off (mark 50%), and 37 of 49 go the right way. This missed our marks. The measurements disagree too: monoclinic ZrO2 has 3.45 J/m² by its heat of solution (Radha et al., 2009), and 1.93 by that of adsorbing water (Drazin and Castro, 2015).", "r²SCAN+rVV10's shifts of the outer atoms, against 18 from diffraction on TiO2, Al2O3, MgO and ZnO: 64% off on average (our mark is 40%), and 12 are too large in size; 16 of 18 have the right sign. This missed our marks.", "The crystals' ionisation energies in HSE06, one-shot or self-consistent, against 9 from photoemission on oxides and GaN: 7% off on average (our mark is 10%), and 3 are too large in size; the changes between them are 71% off (mark 50%), and 24 of 27 go the right way. This missed our marks.", "A search with twice the effort, from another seed, found a lower form, by over 0.02 J/m², in 0 of 40 bare films that keep their phase. The largest gain was 0.00 J/m², or 0% of their mean surface energy.", "The records give the forms so found, but a film with no such start may have missed as much.", "In PBEsol, Quantum ESPRESSO's energies for each area differ from VASP's by 1.1% on average, in 82 of our bare films.", "On average over the 348 of our bare HfO2 films that had both, one-shot HSE06 differs from self-consistent HSE06 by 0.3% in the energy for each area, +0.05 eV (+0.6%) in the ionisation energy and +0.13 eV (+2.5%) in the gap.", "Another code, our DFT code, with its own PAW files, puts the polar, antipolar and tetragonal crystals' r²SCAN+rVV10 energies over the monoclinic's within 2.1 meV per cation of VASP's, and within 3.5%."], "thickness_at_the_crystal's_density_nm": 1.09, "r²SCAN+rVV10_phase": "Of the 50 bonds that its middle has as cut, it has broken 0, and it has made 0 new. As vectors they lie 0.11 Å from the crystal's. The coordination there is 6.9. So it keeps its phase.", "energies": {"about": "The film's energy over that of its crystal, for the area of its two faces, so it's their mean.", "surface_energy_J_per_m2": {"r²SCAN+rVV10": 2.055, "r²SCAN": 1.806, "PBEsol": 1.665, "LDA": 1.856, "one-shot HSE06": 1.656, "HSE06": 1.648, "spread_as_percent_of_the_main_value": 20}, "the_compound's_usual_phase": "monoclinic (P2₁/c)", "the_film's_energy_over_that_phase's_crystal_meV_per_cation": {"r²SCAN+rVV10": 824.7, "r²SCAN": 747.0, "PBEsol": 691.9, "LDA": 753.0, "one-shot HSE06": 700.2, "HSE06": 698.1}, "its_own_crystal's_part_of_that_meV_per_cation": {"r²SCAN+rVV10": 44.8, "r²SCAN": 61.7, "PBEsol": 60.0, "LDA": 48.6, "one-shot HSE06": 71.9, "HSE06": 72.4}}, "r²SCAN+rVV10_stress": {"about": "The film's stress beyond its crystal's, as the mean of its two faces. It's positive where a face would shrink, and x is along the cell's first axis.", "surface_stress_N_per_m": {"xx": -2.81, "yy": 0.74, "xy": -0.01}}, "r²SCAN+rVV10_polarisation": {"cations'_mean_shift_against_the_anions_along_x_y_and_the_normal_A": {"in_the_crystal": [-0.287, 0.0, 0.0], "in_the_film's_middle": [-0.276, 0.0, 0.0]}, "about_that_shift": "The film's is the crystal's, plus the mean change in each middle cation's offset from the centre of the 8 anions that are its nearest in the unstrained crystal.", "that_shift_in_the_middle_along_the_crystal's_as_percent_of_it": 96}, "levels_eV": {"the_top's_vacuum_over_the_bottom's": {"r²SCAN+rVV10": 0.0, "r²SCAN": 0.0, "PBEsol": 0.0, "LDA": 0.0, "HSE06": 0.0}, "about_the_edges": "Against the vacuum beside each face. The film's own edges are its last filled and first empty levels, wherever in the film they lie. The crystal's edges are those of the bulk, placed by the mean potential at the middle layers' cations, so they leave out surface states and confinement.", "the_film's_own_edges": {"r²SCAN+rVV10": {"top": {"ionisation_energy": 5.89, "electron_affinity": 1.63}, "bottom": {"ionisation_energy": 5.89, "electron_affinity": 1.63}, "gap": 4.26}, "one-shot HSE06": {"top": {"ionisation_energy": 6.64, "electron_affinity": 1.41}, "bottom": {"ionisation_energy": 6.65, "electron_affinity": 1.41}, "gap": 5.23}, "HSE06": {"top": {"ionisation_energy": 6.58, "electron_affinity": 1.46}, "bottom": {"ionisation_energy": 6.58, "electron_affinity": 1.46}, "gap": 5.12}}, "the_crystal's_edges": {"r²SCAN+rVV10": {"top": {"ionisation_energy": 6.25, "electron_affinity": 1.24}, "bottom": {"ionisation_energy": 6.25, "electron_affinity": 1.24}, "gap": 5.01}, "one-shot HSE06": {"top": {"ionisation_energy": 7.0, "electron_affinity": 0.73}, "bottom": {"ionisation_energy": 7.01, "electron_affinity": 0.74}, "gap": 6.27}, "HSE06": {"top": {"ionisation_energy": 6.93, "electron_affinity": 0.75}, "bottom": {"ionisation_energy": 6.93, "electron_affinity": 0.76}, "gap": 6.18}}}, "r²SCAN+rVV10_structure": {"about": "Coordinations are Hoppe's effective ones, with their weighted bond lengths. An anion's charge is Bader's, with its hydrogens'. A face's anions are those down to 1.2 Å under its outer layer of cations.", "space_group_within_0.05_A": "P2_1", "its_cut_leaves_two_like_faces": true, "the_crystal": {"coordination": 6.8, "bond_A": 2.131, "bader_charge_e": 2.66, "anions": ["4 O on 3 cations at 2.10 Å, -1.32 e", "4 O on 4 cations at 2.17 Å, -1.34 e"]}, "layers_of_cations_from_the_top": {"coordination": [5.3, 6.7, 6.9, 6.9, 6.7, 5.3], "bond_A": [2.06, 2.125, 2.127, 2.127, 2.125, 2.06], "bader_charge_e": [2.58, 2.65, 2.66, 2.66, 2.65, 2.58]}, "spacings_between_them_A": [1.28, 2.238, 1.421, 2.238, 1.28], "their_changes_from_the_crystal's_percent": [-18.5, 9.3, -9.5, 9.3, -18.5], "each_face's_anions_and_any_foreign_ones_inside": {"top": ["1 O on 2 cations at 2.00 Å, -1.26 e", "4 O on 3 cations at 2.10 Å, -1.31 e"], "bottom": ["1 O on 2 cations at 2.00 Å, -1.26 e", "4 O on 3 cations at 2.10 Å, -1.31 e"]}, "cell_A": [[5.038, 0.0, 0.0], [0.0, 7.242, 0.0], [0.0, 0.0, 23.4]], "fractional_positions": {"O": "0.5106 0.0026 0.7003; 0.0769 0.6097 0.6996; 0.9929 0.9906 0.6931; 0.5855 0.4852 0.6771; 0.1080 0.2775 0.6449; 0.4980 0.7743 0.6105; 0.9942 0.7696 0.6061; 0.6059 0.1658 0.6061; 0.5005 0.4782 0.5482; 0.1112 0.0901 0.5464; 0.9988 0.4667 0.5445; 0.6119 0.9677 0.5094; 0.1117 0.7584 0.4904; 0.4987 0.2593 0.4554; 0.6112 0.6360 0.4535; 0.0005 0.2480 0.4517; 0.1058 0.5602 0.3938; 0.4942 0.9566 0.3937; 0.9980 0.9518 0.3894; 0.6080 0.4488 0.3550; 0.0849 0.2410 0.3227; 0.4927 0.7355 0.3068; 0.5765 0.1167 0.3003; 0.0103 0.7236 0.2997", "Hf": "0.7480 0.2221 0.6813; 0.7629 0.7620 0.6800; 0.2517 0.0077 0.6265; 0.2449 0.5324 0.6254; 0.7461 0.7147 0.5340; 0.7532 0.2380 0.5267; 0.2534 0.4882 0.4732; 0.2460 0.0113 0.4660; 0.7449 0.1938 0.3745; 0.7515 0.7185 0.3734; 0.2629 0.9642 0.3199; 0.2478 0.5040 0.3186"}}, "run_times": ["a crystal's r²SCAN+rVV10 relaxation in VASP, with steps from PET-MAD (12 atoms): 430 s on 8 vCPUs (AMD EPYC).", "a search of the faces with the learned potential PET-MAD, 3 runs (36 atoms): 125 to 241 s each on 16 vCPUs (AMD EPYC, Intel Xeon).", "a film's r²SCAN+rVV10 relaxation in VASP, with steps from PET-MAD (36 atoms): 491 s on 16 vCPUs (AMD EPYC).", "relaxations with the learned potential PET-MAD, 3 runs (36 atoms): 28 to 56 s each on 8 vCPUs (AMD EPYC, Intel Xeon).", "a film's single points in VASP, in r²SCAN+rVV10, r²SCAN, PBEsol and the LDA, with Bader's charges by critic2 (36 atoms): 408 s on 16 vCPUs (AMD EPYC).", "a film's one-shot HSE06 single point in VASP, after one in r²SCAN+rVV10 (36 atoms): 436 s on 16 vCPUs (AMD EPYC).", "a film's HSE06 single point in VASP, after one in r²SCAN+rVV10 (36 atoms): 1,239 s on 32 vCPUs (Intel Xeon).", "a crystal's single points in VASP, in r²SCAN+rVV10, r²SCAN, PBEsol and the LDA, with Bader's charges by critic2, 2 runs (12 atoms): 138 to 257 s each on 8 vCPUs (AMD EPYC, Intel Xeon).", "a crystal's one-shot HSE06 single point in VASP, after one in r²SCAN+rVV10, 3 runs (12 atoms): 124 to 135 s each on 8 vCPUs (AMD EPYC, Intel Xeon).", "a crystal's HSE06 single point in VASP, after one in r²SCAN+rVV10, 3 runs (12 atoms): 583 to 1,012 s each on 32 vCPUs (AMD EPYC).", "a crystal's r²SCAN+rVV10 relaxation in VASP, with steps from PET-MAD (12 atoms): 473 s on 16 vCPUs (AMD EPYC).", "a crystal's single points in VASP, in r²SCAN+rVV10, r²SCAN, PBEsol and the LDA, with Bader's charges by critic2 (12 atoms): 176 s on 16 vCPUs (AMD EPYC)."]}